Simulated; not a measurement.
{"formula": "GaMoSbO6", "space_group": "P4_2nm", "property": "electric field gradients and quadrupole couplings", "method": {"name": "r²SCAN", "program": "dft", "known_error": "In our tests on 74 crystals, none a known magnet or with a U, 83 quadrupole couplings lay typically 10% from the measured ones, but small ones can be far off, and in four salts with nearly degenerate d orbitals Fe's Mössbauer splittings were mostly 1.6 to 3 times too large."}, "notes": ["The gradients are for atoms at rest. Vzz is the tensor's principal value of largest size. A coupling is the size of eQVzz/h, for the isotope's tabulated quadrupole moment Q (Stone, IAEA, INDC(NDS)-0833, 2021). A site's number counts its element's sites in the structure's order.", "Spin–orbit coupling is left out, which can move the gradients at and beside Sb. In our tests it moved some heavy elements' by next to nothing, and Bi's in Bi₂Se₃ by over half.", "The remaining notes are on the crystal's structure and ground state.", "r²SCAN can choose the wrong magnetic order, or give one to a crystal that really has none."], "caution": "Some of these results are doubtful; see the notes after them.", "values": {"sites": {"Ga": {"Vzz_1e21_V_per_m2": 2.53, "asymmetry": 0.13, "isotope": "69Ga", "quadrupole_coupling_size_MHz": 10.5, "highest_NQR_line_MHz": 5.25}, "Mo": {"Vzz_1e21_V_per_m2": -15.6, "asymmetry": 0.64, "isotope": "95Mo", "quadrupole_coupling_size_MHz": 8.32, "highest_NQR_line_MHz": 2.34}, "Sb": {"Vzz_1e21_V_per_m2": 4.85, "asymmetry": 0.34, "Vzz_axis": "at 90° to its shortest bond (to O)", "isotope": "121Sb", "quadrupole_coupling_size_MHz": 63.6, "highest_NQR_line_MHz": 18.7}, "O1": {"Vzz_1e21_V_per_m2": -7.35, "asymmetry": 0.8, "isotope": "17O", "quadrupole_coupling_size_MHz": 4.55, "highest_NQR_line_MHz": 1.24}, "O2": {"Vzz_1e21_V_per_m2": -9.26, "asymmetry": 0.85, "isotope": "17O", "quadrupole_coupling_size_MHz": 5.73, "highest_NQR_line_MHz": 1.55}, "O3": {"Vzz_1e21_V_per_m2": -10.2, "asymmetry": 0.66, "isotope": "17O", "quadrupole_coupling_size_MHz": 6.31, "highest_NQR_line_MHz": 1.76}}}, "structure": {"cell": {"a": 4.621, "c": 9.297}, "sites": [["Ga", "2a", 0, 0, 0], ["Mo", "2a", 0, 0, 0.3324], ["Sb", "2a", 0, 0, 0.6658], ["O", "4c", 0.194, 0.194, 0.8331], ["O", "4c", 0.1958, 0.1958, 0.1629], ["O", "4c", 0.1976, 0.1976, 0.5016]], "relaxed_in": "r²SCAN", "starting_structure": "a calculated one from the Alexandria database"}, "ground_state": {"method": "r²SCAN", "program": "dft", "energy_above_hull_meV_per_atom": 60, "magnetic_order": "antiferromagnetic"}, "notes_on_the_results": {"notes": ["By Löwdin's projections, Sb's p orbital along the axis of Vzz holds 0.57 electrons, and the two across it 0.58 each on average. These counts move charge from anions to cations, so they compare only between sites with like neighbours, and to about 0.03 electron. In our tests an imbalance of under 0.2 electron followed the gradient poorly.", "The gradients are those of the magnetic state, whose order, uneven filling of the orbitals or slight distortion can give a site a gradient or an asymmetry that the structure's symmetry forbids. Where it makes a site's atoms differ, the largest is given. Vzz runs from −9.26 to +7.67 at O2 and from −10.2 to −7.8 at O3. An NQR line leaves out the hyperfine field of that order, which would split it.", "Where the asymmetry is near 1, Vzz's sign and axis say little.", "The remaining notes are on the crystal's structure and ground state.", "In its magnetic order, a distortion strains the crystal by up to 0.6% and shifts atoms by up to 0.02 Å, which is averaged out in the structure that is given.", "Without a U, the gap in r²SCAN of a compound with moments on an open d shell can be several times too narrow."]}, "run_times": {"this_property": ["r²SCAN single point with electric field gradients (36 atoms, 96 k-points, spin-polarised): 62 s on 16 vCPUs (AMD EPYC).", "r²SCAN single point (36 atoms, 96 k-points, spin-polarised): 73 s on 16 vCPUs (AMD EPYC).", "Together these used 36 vCPU-minutes."]}}